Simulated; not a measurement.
{"formula": "Ti4GeN2", "space_group": "Cmcm", "property": "Bader charges", "method": {"name": "r²SCAN, with Bader's analysis of the density", "program": "our DFT code", "known_error": "In our tests on over 100 crystals, our DFT code's and VASP's mean charges of an element differed by 0.01 e in the median, and by about 0.3 e at most, in perchlorates, where our DFT code's match a calculation with all the electrons."}, "notes": ["Sites are numbered by element in the order of the structure's list, and are given only where an element's atoms differ by 0.05 e or more.", "A Bader charge is not an oxidation state: in a salt it's usually smaller, and in an alloy it also counts how the atoms share the space.", "Our own script averages the atoms' charges, and gives any maximum of the density on a bond between two like atoms of a non-metal or metalloid to those atoms.", "Electrons between the atoms, as in an electride, count as an atom's unless the density has a maximum there."], "structure": {"cell": {"a": 3.183, "b": 10.197, "c": 10.617}, "sites": [["Ti", "4a", 0, 0, 0], ["Ti", "4c", 0, 0.4168, 0.25], ["Ti", "8f", 0, 0.2594, 0.6042], ["Ge", "4c", 0, 0.109, 0.25], ["N", "8f", 0, 0.3658, 0.0612]], "relaxed_in": "r²SCAN", "starting_structure": "a calculated one from the Alexandria database"}, "values": {"mean_charges_e": {"Ti": 1.38, "Ge": -1.71, "N": -1.9}, "charges_of_unlike_sites_e": {"Ti1": 1.59, "Ti2": 1.14, "Ti3": 1.4}, "mean_basin_volumes_Å3": {"Ti": 10.0, "Ge": 22.4, "N": 11.9}}, "ground_state": {"method": "r²SCAN", "program": "our DFT code", "energy_above_hull_meV_per_atom": 46, "magnetic_order": "none"}, "run_times": {"this_property": ["Our DFT code, r²SCAN single point with Bader charges (14 atoms, 576 k-points): 17 s on 16 vCPUs (AMD EPYC)."]}}